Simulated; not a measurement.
{"formula": "Cr5Al", "space_group": "Cmmm", "property": "electric field gradients and quadrupole couplings", "method": {"name": "r²SCAN", "program": "dft", "known_error": "In our tests on 74 crystals, none a known magnet or with a U, 83 quadrupole couplings lay typically 10% from the measured ones, but small ones can be far off, and in four salts with nearly degenerate d orbitals Fe's Mössbauer splittings were mostly 1.6 to 3 times too large."}, "notes": ["The gradients are for atoms at rest. Vzz is the tensor's principal value of largest size. A coupling is the size of eQVzz/h, for the isotope's tabulated quadrupole moment Q (Stone, IAEA, INDC(NDS)-0833, 2021). A site's number counts its element's sites in the structure's order.", "The gradients are those of the magnetic state, whose order, uneven filling of the orbitals or slight distortion can give a site a gradient or an asymmetry that the structure's symmetry forbids. Where it makes a site's atoms differ, the largest is given. An NQR line leaves out the hyperfine field of that order, which would split it.", "The remaining notes are on the crystal's structure and ground state.", "r²SCAN puts the magnetic metals Cr, Fe and Co too low in energy beside many of their compounds, so one that has been made can seem unstable, most of all where that element is among its competing phases.", "r²SCAN can choose the wrong magnetic order, or give one to a crystal that really has none."], "caution": "Some of these results are doubtful; see the notes after them.", "structure": {"cell": {"a": 2.994, "b": 12.637, "c": 4.218}, "sites": [["Cr", "2a", 0, 0, 0], ["Cr", "4i", 0, 0.3359, 0], ["Cr", "4j", 0, 0.1707, 0.5], ["Al", "2c", 0.5, 0, 0.5]], "relaxed_in": "r²SCAN", "starting_structure": "a calculated one from the Alexandria database"}, "values": {"sites": {"Cr1": {"Vzz_1e21_V_per_m2": 1.46, "asymmetry": 0.61, "isotope": "53Cr", "quadrupole_coupling_size_MHz": 5.28, "highest_NQR_line_MHz": 2.8}, "Cr2": {"Vzz_1e21_V_per_m2": -0.152, "asymmetry": 0.96, "isotope": "53Cr", "quadrupole_coupling_size_MHz": 0.551, "highest_NQR_line_MHz": 0.315}, "Cr3": {"Vzz_1e21_V_per_m2": -0.93, "asymmetry": 0.42, "isotope": "53Cr", "quadrupole_coupling_size_MHz": 3.39, "highest_NQR_line_MHz": 1.74}, "Al": {"Vzz_1e21_V_per_m2": -0.47, "asymmetry": 0.86, "Vzz_axis": "along c", "isotope": "27Al", "quadrupole_coupling_size_MHz": 1.68, "highest_NQR_line_MHz": 0.454}}}, "ground_state": {"method": "r²SCAN", "program": "dft", "energy_above_hull_meV_per_atom": 16, "magnetic_order": "antiferromagnetic"}, "notes_on_the_results": {"notes": ["By Löwdin's projections, Al's p orbital along the axis of Vzz holds 0.92 electrons, and the two across it 0.86 each on average. These counts move charge from anions to cations, so they compare only between sites with like neighbours, and to about 0.03 electron. In our tests an imbalance of under 0.2 electron followed the gradient poorly.", "Where the asymmetry is near 1, Vzz's sign and axis say little.", "The remaining notes are on the crystal's structure and ground state.", "Calculated moments can open a gap as narrow as this crystal's in one that is really a metal, as r²SCAN's do in TaSe₂, though a real gap may also be wider."]}, "run_times": {"this_property": ["r²SCAN single point with electric field gradients (12 atoms, 252 k-points, spin-polarised): 98 s on 4 vCPUs (Intel Xeon).", "r²SCAN single point (12 atoms, 252 k-points, spin-polarised): 2.1 min on 4 vCPUs (Intel Xeon).", "Together these used 15 vCPU-minutes."]}}